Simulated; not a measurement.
{"formula": "Sc3Ru3Ge2P", "space_group": "P-62m", "property": "Mössbauer parameters", "of": {"nucleus": "99Ru"}, "method": {"name": "r²SCAN", "program": "dft", "known_error": "In our tests its isomer shifts missed 11 measured ones by 0.06 mm/s on average, of a range of 1.9."}, "notes": ["The parameters are for atoms at rest. Velocities are for the γ ray of 89.4 keV. The coupling is eQVzz, for the excited level's tabulated quadrupole moment Q of +231 mb (Stone, IAEA, INDC(NDS)-0833, 2021).", "The isomer shift is against Ru metal, from the density at the nucleus by a straight line that is fitted to the measured shifts of 11 sites. Four of those are complex ions, which we calculated in salts of our own choice. We haven't compared this nucleus's calculated couplings with measured ones."], "structure": {"cell": {"a": 6.858, "c": 3.465}, "sites": [["Sc", "3f", 0.3975, 0, 0], ["Ru", "3g", 0.7614, 0, 0.5], ["Ge", "2d", "1/3", "2/3", 0.5], ["P", "1a", 0, 0, 0]], "relaxed_in": "r²SCAN", "starting_structure": "a calculated one from the Open Quantum Materials Database"}, "values": {"sites": {"Ru": {"isomer_shift_mm_per_s": -0.4, "quadrupole_coupling_mm_per_s": 0.55, "Vzz_1e21_V_per_m2": 7.16, "asymmetry": 0.46, "Vzz_axis": "along c"}}}, "ground_state": {"method": "r²SCAN", "program": "dft", "energy_above_hull_meV_per_atom": 13, "magnetic_order": "none"}, "notes_on_the_results": {"notes": ["By Löwdin's projections, Ru's d orbitals hold 7.47 electrons, and dxy + dx²−y² − (dxz + dyz)/2 − dz² is −0.05, with z along the axis of Vzz. These counts move charge from anions to cations, so they compare only between sites with like neighbours, and to about 0.03 electron. A positive imbalance makes Vzz more positive, but uneven p orbitals, which aren't counted, often outweigh it."]}, "run_times": {"this_property": ["r²SCAN single point with electric field gradients (9 atoms, 3,456 k-points): 20 s on 16 vCPUs (AMD EPYC).", "r²SCAN single point with electric field gradients (9 atoms, 1,800 k-points): 33 s on 4 vCPUs (AMD EPYC).", "r²SCAN single point (9 atoms, 686 k-points): 32 s on 4 vCPUs (AMD EPYC).", "Together these used 9.7 vCPU-minutes."]}}